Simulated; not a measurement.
{"formula": "MgIn2HfO6", "space_group": "R3", "property": "effective masses", "method": {"name": "r²SCAN without spin–orbit coupling or phonons, as the bare bands' conductivity masses, averaged over each edge's carriers at 300 K", "program": "The DFT code and BoltzTraP2 26.3.1", "known_error": "We have no test on bands as narrow as its holes', whose masses depend strongly on the functional, and whose real carriers often hop as small polarons, while in our tests the electrons' masses of 12 semiconductors were 8% off HSE06's."}, "notes": ["A carrier's mass is the harmonic mean over directions.", "The distance to the next band is the least at one k-point, among the states within 0.1 eV of the edge.", "Coordinates of k are in the reciprocal axes of the conventional cell.", "The remaining notes are on the crystal's structure and ground state.", "The gap in r²SCAN is typically 20 to 30% too narrow, by our tests."], "structure": {"cell": {"a": 5.39, "c": 14.407}, "sites": [["Mg", "3a", 0, 0, 0], ["In", "3a", 0, 0, 0.2149], ["In", "3a", 0, 0, 0.7115], ["Hf", "3a", 0, 0, 0.5001], ["O", "9b", 0.0167, 0.7124, 0.6015], ["O", "9b", 0.0225, 0.3748, 0.7693]], "relaxed_in": "r²SCAN", "starting_structure": "a calculated one from the Alexandria database"}, "values": {"electron_mass_mₑ": 0.35, "electron_masses_by_direction_mₑ": {"in the ab plane": 0.34, "along c": 0.37}, "electron_density_of_states_mass_mₑ": 0.34, "effective_density_of_conduction_states_at_300_K_per_cm3": 5e+18, "conduction_bottom_at": "Γ", "distance_to_the_next_conduction_band_eV": 2.53, "hole_mass_mₑ": 4.8, "hole_masses_by_direction_mₑ": {"in the ab plane": 4.4, "along c": 5.7}, "hole_density_of_states_mass_mₑ": 7.2, "effective_density_of_valence_states_at_300_K_per_cm3": 4.8e+20, "valence_top_at": "near k = (0, 0, 0.43)", "distance_to_the_next_valence_band_eV": 0.0}, "ground_state": {"method": "r²SCAN", "program": "dft", "energy_above_hull_meV_per_atom": 59, "magnetic_order": "none"}, "run_times": {"this_property": ["r²SCAN single point with band energies, 2 runs (10 atoms, 98 k-points): 10 s (bands at 1 k-point) and 21 s (bands at 74 k-points) on 4 vCPUs (AMD EPYC).", "r²SCAN single point with band energies, 4 runs (10 atoms, 98 k-points): from 11 s (bands at 320 k-points) to 17 s (bands at 275 k-points) on 16 vCPUs (AMD EPYC), summing to 60 s.", "BoltzTraP2, band interpolation and Boltzmann transport (10 atoms, 6 bands, 600 irreducible k-points): 10 s on 4 vCPUs (AMD EPYC).", "Together these used 19 vCPU-minutes."]}}